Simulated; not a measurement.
{"property": "XPS core-level shifts at a defect", "host": "zinc-blende CdTe", "formula": "CdTe", "space_group": "F-43m", "defect": "Cu on a site of Cd", "symbol": "Cu_Cd(-1)", "charge": -1, "series": ["Core-level shifts of the host's atoms around a guest on a site of Cd in zinc-blende CdTe"], "method": "Every value is calculated by DFT, and not measured, in the plane-wave PAW program VASP 6.6.1. The cell has 216 sites, on a lattice from r²SCAN in our DFT code, with one mean-value k-point, a cutoff of 320 eV, a finer grid for the density than usual and the PAW files Cd, Cu and Te_GW. The start is the lowest state of this charge in an earlier search of many sites, shapes and spins, in r²SCAN and HSE06. Its relaxation is in the meta-GGA r²SCAN, as a closed shell. That state's bonds, charges and core levels are used to choose at most three atoms, within 5.5 Å of the defect. On that structure, r²SCAN, the screened hybrid HSE06 and the GGA PBEsol give each one's binding energy as the difference of two total energies (ΔSCF), without and with a whole core hole. Its electron leaves the cell, the valence electrons relax, and the atoms and the other core electrons are held. The hole has no spin, and there is no spin–orbit coupling. Such an energy holds a constant of the PAW file, so only its shift is given, from a reference in the same supercell. Our own code aligns each cell with the perfect one by its far atoms' core levels, and takes out the potential of a charged defect's images, as Kumagai and Oba's point charges (Phys. Rev. B 89, 195205) in the crystal's calculated static permittivity. Bader charges are from critic2, with the smooth valence density summed in the whole density's basins, so they can differ from all-electron ones. The warm-ups start from neutral atoms' density, which in a charged cell draws a harmless warning from VASP's mixer (BRMIX).", "definitions": "A positive shift is to a higher binding energy. It's that between two peaks of one sample, with one Fermi level, in the limit of few defects. A defect that moves the Fermi level also moves all the peaks together, which isn't counted. A charged defect's own potential is counted, with no screening by free carriers or by a nearby defect of the other sign. The initial-state part is from the Kohn–Sham core level in the ground state, and the screening part is the rest, which is negative where the electrons screen the hole better than at the reference. The final state is the one that an SCF with a closed shell reached, and there are no satellites, widths or intensities. Few atoms lie beside a dilute defect, so a shift doesn't show that its peak could be seen. A small v is a vacancy.", "lab_check": "This method missed its lab check, whose mark was a mean miss of 25%. On 36 shifts of a host's atom with one or two known bonds changed, r²SCAN's mean miss was 0.63 eV, or 56% of the measured shifts' mean size (59% in HSE06 and 52% in PBEsol). Of the 34 that were measured at 0.3 eV or more, it gave 33 the right sign and 1 almost no shift, but it gave the smaller shift of Si–H in silicon the wrong sign. All are lines of O, C, Si, Ge or As, so no metal's line was checked, and none was measured at a lone defect in a bulk crystal. They are of the same bond at a surface, at an interface or in a film, where its strain, screening and charge differ. Our shift was too large in 13 of the 14 where our defect was charged (mostly O–H), and too small in 15 of the 22 where it was neutral. On 6 shifts between two forms of a guest, mostly in heavily doped or implanted samples, r²SCAN's mean miss was 2.55 eV (89%), with every sign right. Most of that miss is from two shifts in SiO₂ between forms of opposite charge, which it made about 2.5 times too large.", "known_error": "In our tests in r²SCAN, a cell about twice as large moved 35 shifts at 16 charged defects by a mean 0.02 eV (1.5% of their mean size) and at most 0.08, and 12 shifts at 6 neutral ones by a mean 0.04 eV (6%) and at most 0.15, at a deep defect in silicon. A cutoff of 600 eV with harder PAW files for the light elements moved 20 shifts by a mean 0.01 eV (0.7%). Like atoms' core levels in the perfect cells differ by up to 0.04 eV, and mostly by under 0.01, so a shift of under 0.1 eV means little. Searching 47 defects again, with three times the random moves, found a state that was over 0.1 eV lower at 5 of their 154 stable charges (3%), all in oxides.", "notes": ["Cu's own line isn't given, as this defect is the reference for Cu's other forms in this crystal."], "lines": [{"line": "Te 3d", "atom": "Te3", "which": "the Te whose bonds the defect changes most, or one of several such, which is on or near a site of its own, 2.6 Å from the nearest part of the defect", "neighbours_in_r²SCAN": "1 Cu at 2.61 Å and 3 Cd at 2.82 Å", "Bader_charge_in_r²SCAN_e": -0.55, "against": "the line of Te in the perfect crystal", "shift_eV": {"r²SCAN": -0.41, "HSE06": -0.44, "PBEsol": -0.36}, "agreement_between_methods": "The three methods agree on the sign. They span 0.08 eV, or 20% of their mean size.", "parts_in_r²SCAN_eV": {"initial_state": -0.4, "screening": -0.01}, "alignment_and_images_included_in_r²SCAN_eV": -0.19, "reference_sites_in_r²SCAN": [{"neighbours": "4 Cd at 2.84 Å", "Bader_charge_e": -0.61}]}, {"line": "Cd 3d", "atom": "Cd7", "which": "of the Cd at and around the defect, the one with the largest initial-state shift, which is on or near a site of its own, 4.5 Å from the nearest part of the defect", "neighbours_in_r²SCAN": "4 Te at 2.82 to 2.86 Å", "Bader_charge_in_r²SCAN_e": 0.6, "against": "the line of Cd in the perfect crystal", "shift_eV": {"r²SCAN": -0.32, "HSE06": -0.32, "PBEsol": -0.29}, "agreement_between_methods": "The three methods agree on the sign. They span 0.03 eV, or 10% of their mean size.", "parts_in_r²SCAN_eV": {"initial_state": -0.3, "screening": -0.02}, "alignment_and_images_included_in_r²SCAN_eV": -0.18, "reference_sites_in_r²SCAN": [{"neighbours": "4 Te at 2.84 Å", "Bader_charge_e": 0.61}]}], "structure_in_r²SCAN": {"shape": "One Cu lies on a 4-fold site of Cd, with 4 Te at 2.61 Å.", "largest_force_eV_per_Å": 0.03, "triplet_above_the_closed_shell_at_this_structure_and_k_point_eV": 1.51, "nearest_and_most_shifted_atoms": {"columns": "atom, x, y and z (Å from the defect's middle), Bader charge (e), and initial-state shift (eV; Cd 3d and Te 3d) from its own site in the perfect crystal, or for one of the defect's own atoms from its reference", "rows": ["Cu1 0.000 0.000 0.000 +0.23 –", "Te2 -1.508 1.509 -1.509 -0.55 -0.40", "Te3 -1.512 -1.508 1.509 -0.55 -0.40", "Te4 1.509 -1.508 -1.511 -0.55 -0.40", "Te5 1.509 1.512 1.508 -0.55 -0.40", "Cd6 -0.048 -3.210 3.211 +0.60 -0.30", "Cd7 3.212 -3.210 -0.048 +0.60 -0.30", "Cd8 3.211 0.049 3.211 +0.60 -0.30", "Cd9 -3.213 -3.210 0.044 +0.60 -0.30", "Cd10 -3.213 -0.043 3.211 +0.60 -0.30", "Cd11 0.046 -3.210 -3.214 +0.60 -0.30", "Cd12 -3.211 3.213 -0.047 +0.60 -0.30", "Cd13 -3.212 0.048 -3.213 +0.60 -0.30", "Cd14 -0.046 3.213 -3.212 +0.60 -0.30", "Cd15 3.212 -0.043 -3.213 +0.60 -0.30", "Cd16 0.046 3.214 3.211 +0.60 -0.30"]}, "primitive_cell_Å": ["3.2787 -3.2787 0.0000", "-3.2787 0.0000 -3.2787", "3.2787 3.2787 0.0000"], "supercell_matrix": [[-3, -6, -3], [-3, 0, 3], [-3, 0, -3]], "nearest_image_Å": 19.7}, "run_times": ["r²SCAN relaxation in VASP, with core levels and a triplet's single point (216 atoms): 4,046 s on 16 vCPUs (AMD EPYC).", "r²SCAN relaxation of the perfect cell in VASP, with core levels (216 atoms): 1,963 s on 16 vCPUs (AMD EPYC).", "r²SCAN single point in VASP, and its Bader charges in critic2, 2 runs (216 atoms): 1,507 to 2,378 s each on 16 vCPUs (Intel Xeon).", "r²SCAN single points without a core hole and with each, in VASP, from a semilocal warm-up, 3 runs (216 atoms): 2,541 to 2,590 s each on 16 vCPUs (AMD EPYC).", "HSE06 single point without a core hole, in VASP, from a semilocal warm-up, 2 runs (216 atoms): 5,600 to 6,093 s each on 16 vCPUs (AMD EPYC).", "HSE06 single point with a core hole, in VASP, from a semilocal warm-up, 4 runs (216 atoms): 5,612 to 13,182 s each on 16 vCPUs (AMD EPYC, Intel Xeon).", "PBEsol single points without a core hole and with each, in VASP, from a semilocal warm-up, 3 runs (216 atoms): 1,338 to 1,861 s each on 16 vCPUs (AMD EPYC, Intel Xeon).", "PBEsol single point without a core hole, in VASP, from a semilocal warm-up (216 atoms): 635 s on 16 vCPUs (Intel Xeon)."]}